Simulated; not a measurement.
{"material": "amorphous Mg₀.₆Hf₀.₄O₁.₄ on InGaAs₂", "family": "amorphous insulators on silicon, germanium and other cubic channels", "design": {"channel": "InGaAs2", "host": "Mg", "guest": "Hf", "share": 0.4, "nitrogen": 0}, "what": "one periodic stack of amorphous Mg₀.₆Hf₀.₄O₁.₄ and InGaAs₂(001), with two interfaces", "formula": "Ga24Hf26In24Mg39As40O103", "method": "A stack is periodic, with two abrupt interfaces on InGaAs₂(001), and has no native oxide, interlayer, hydrogen or fixed charge. Both of the channel's faces end in Ga and In. The insulator has just enough extra anions to take the electrons of the faces' cut bonds. The channel is an unstrained, ordered cell of eight atoms, and not a random alloy. The insulator was melted and quenched between the faces by the learned potential PET-MAD, with every mass set to 25 u, under restraints that keep the channel whole, its back bonds free of anions, the anions apart and the film unpolarised. Then r²SCAN relaxed it for up to about eight steps at one k-point, with the channel's inner planes held, and lined up the two sides by the potentials at their atoms. The insulator's edges are medians over 6 cells of the glass alone, which PET-MAD quenched and r²SCAN relaxed. They are from PBE0 with 1/ε∞ of exact exchange, in one snapshot of PET-MAD's zero-point and 300 K vibrations. The channel's edges are HSE06's at r²SCAN's lattice, with the valence edge raised as spin–orbit coupling raises r²SCAN's. The code is our DFT code, but for the channel's lattice and spin–orbit shift and the glass's ε∞, which are VASP's.", "check_against_measurements": {"summary": "This method failed its check, against internal photoemission from one group on 12 channels and photoemission from seven groups on silicon. Between channels, a change in the insulator's conduction edge over the channel's valence edge was 0.68 eV off (root mean square), where 0.5 was allowed and predicting no change gives 0.70. A change of insulator was 0.69 eV off for electrons, against 0.64, and 0.87 for holes, against 0.92. Without silica, both were about twice as far off as predicting no change. Against internal photoemission, the conduction edges of insulators other than silica lay 0.5 eV too low on silicon, on average, and 0.5 eV too high on germanium. Barriers for holes were 0.7 eV too high on average, and Al₂O₃'s and HfO₂'s on silicon 0.9 to 2.3 eV too high. Nine of the alloy channels weren't compared, SiGe among them. The channel's gap, which the barrier for electrons subtracts, is unchecked, as are the density, the permittivity and the bonds.", "properties": {}}, "caveats": ["The potential feels no long-range field, and it sets where the ions near the interface end up, and so the interface's dipole. Melting eight pairs again in r²SCAN moved their mean barriers by up to 0.7 eV, and the standard errors leave that out.", "A stack has a gap if r²SCAN gives it over 0.3 eV at its one k-point. The others are averaged in, and the mean is unsound if they are the majority.", "By our own rule, a cell is partly crystallised if its cations' strongest Bragg peak is over half a perfect crystal's. Glassy ones have 0.15 to 0.4 of it, and some lie between.", "The hybrid's gaps of these glasses can miss those of real films by about 2 eV either way. Silica's is 9.9 eV against a measured 8.9 (Afanas'ev and Stesmans, 2000)."], "this_stack": {"electron_barrier_ev": 2.901, "hole_barrier_ev": 2.791, "r2scan_gap_at_one_k_point_ev": 1.369}, "mean_of_all_stacks": {"electron_barrier_ev": 2.849, "hole_barrier_ev": 2.843, "percent_with_a_gap": 100.0}, "partly_crystallised": false, "strongest_bragg_peak_of_the_cations": 0.226, "mean_atom_of_the_channel_faces": {"bonds_to_insulator_anions": 2.062, "bonds_to_insulator_cations": 0.312, "bonds_along_the_face": 0.0, "share_with_under_four_bonds": 0.062}, "largest_force_left_ev_angstrom": 0.054, "quench_ps": 14.1, "structure_from_learned_potential": {"lattice_angstrom": [[11.782, 0.0, 0.0], [0.0, 11.782, 0.0], [0.0, 0.0, 32.003]], "sites_fractional": [["Ga", 0.0313, 0.0334, 0.4459], ["In", 0.3077, 0.3158, 0.4625], ["Ga", 0.0024, 0.5096, 0.4699], ["In", 0.2694, 0.7952, 0.477], ["Ga", 0.5084, 0.9918, 0.4615], ["In", 0.7839, 0.3185, 0.4747], ["Ga", 0.5078, 0.5337, 0.4529], ["In", 0.7257, 0.7331, 0.4543], ["As", 0.1221, 0.381, 0.417], ["As", 0.402, 0.1427, 0.4203], ["As", 0.1287, 0.8749, 0.4148], ["As", 0.3743, 0.6521, 0.4145], ["As", 0.6264, 0.3853, 0.4165], ["As", 0.8767, 0.1487, 0.4195], ["As", 0.6142, 0.8787, 0.4108], ["As", 0.8913, 0.627, 0.4159], ["Ga", 0.0077, 0.2572, 0.3695], ["In", 0.2612, 0.0122, 0.3701], ["Ga", 0.004, 0.7531, 0.3685], ["In", 0.2531, 0.5068, 0.3694], ["Ga", 0.5099, 0.2565, 0.3689], ["In", 0.757, 0.0095, 0.3691], ["Ga", 0.4974, 0.7507, 0.3662], ["In", 0.7579, 0.5061, 0.3675], ["As", 0.1151, 0.125, 0.3221], ["As", 0.385, 0.375, 0.3221], ["As", 0.1151, 0.625, 0.3221], ["As", 0.385, 0.875, 0.3221], ["As", 0.6151, 0.125, 0.3221], ["As", 0.885, 0.375, 0.3221], ["As", 0.6151, 0.625, 0.3221], ["As", 0.885, 0.875, 0.3221], ["Ga", 0.0, 0.0, 0.2761], ["In", 0.25, 0.25, 0.2761], ["Ga", 0.0, 0.5, 0.2761], ["In", 0.25, 0.75, 0.2761], ["Ga", 0.5, 0.0, 0.2761], ["In", 0.75, 0.25, 0.2761], ["Ga", 0.5, 0.5, 0.2761], ["In", 0.75, 0.75, 0.2761], ["As", 0.1151, 0.375, 0.2301], ["As", 0.385, 0.125, 0.2301], ["As", 0.1151, 0.875, 0.2301], ["As", 0.385, 0.625, 0.2301], ["As", 0.6151, 0.375, 0.2301], ["As", 0.885, 0.125, 0.2301], ["As", 0.6151, 0.875, 0.2301], ["As", 0.885, 0.625, 0.2301], ["Ga", 0.0, 0.25, 0.1841], ["In", 0.25, 0.0, 0.1841], ["Ga", 0.0, 0.75, 0.1841], ["In", 0.25, 0.5, 0.1841], ["Ga", 0.5, 0.25, 0.1841], ["In", 0.75, 0.0, 0.1841], ["Ga", 0.5, 0.75, 0.1841], ["In", 0.75, 0.5, 0.1841], ["As", 0.1151, 0.125, 0.1381], ["As", 0.385, 0.375, 0.1381], ["As", 0.1151, 0.625, 0.1381], ["As", 0.385, 0.875, 0.1381], ["As", 0.6151, 0.125, 0.1381], ["As", 0.885, 0.375, 0.1381], ["As", 0.6151, 0.625, 0.1381], ["As", 0.885, 0.875, 0.1381], ["Ga", 0.0017, 0.9994, 0.0949], ["In", 0.2504, 0.2507, 0.0898], ["Ga", 0.0052, 0.4922, 0.089], ["In", 0.2566, 0.7443, 0.0935], ["Ga", 0.5012, 0.0001, 0.0901], ["In", 0.7527, 0.2482, 0.0921], ["Ga", 0.504, 0.4988, 0.0942], ["In", 0.7503, 0.749, 0.0884], ["As", 0.1108, 0.3604, 0.0378], ["As", 0.4029, 0.1382, 0.044], ["As", 0.1292, 0.8841, 0.0524], ["As", 0.3903, 0.6172, 0.0478], ["As", 0.625, 0.3832, 0.0466], ["As", 0.8817, 0.1129, 0.0481], ["As", 0.6084, 0.8729, 0.04], ["As", 0.899, 0.6243, 0.0417], ["Ga", 0.0031, 0.1974, 0.9953], ["In", 0.2422, 0.0298, 0.0064], ["Ga", 0.0103, 0.7747, 0.005], ["In", 0.2826, 0.4692, 0.0031], ["Ga", 0.5089, 0.2827, 0.9959], ["In", 0.7729, 0.9732, 0.9981], ["Ga", 0.5026, 0.7275, 0.9965], ["In", 0.7477, 0.5109, 0.9978], ["O", 0.3679, 0.2766, 0.8001], ["Hf", 0.6775, 0.6398, 0.9167], ["Mg", 0.0461, 0.6966, 0.5239], ["Mg", 0.2891, 0.2754, 0.5689], ["O", 0.5475, 0.0393, 0.8712], ["Mg", 0.0893, 0.4873, 0.7072], ["Mg", 0.1389, 0.7985, 0.8554], ["O", 0.8061, 0.5192, 0.5931], ["O", 0.4514, 0.2499, 0.6773], ["Mg", 0.4256, 0.438, 0.8207], ["O", 0.7071, 0.9277, 0.6828], ["O", 0.9213, 0.5821, 0.5164], ["Hf", 0.0772, 0.9896, 0.6528], ["Mg", 0.5768, 0.3867, 0.6879], ["O", 0.0382, 0.1717, 0.8785], ["O", 0.3542, 0.6732, 0.5154], ["O", 0.5023, 0.392, 0.7474], ["Mg", 0.3321, 0.3737, 0.9159], ["O", 0.305, 0.9139, 0.5741], ["Mg", 0.8911, 0.3047, 0.7242], ["O", 0.2197, 0.3599, 0.5183], ["O", 0.0328, 0.5088, 0.9251], ["O", 0.9822, 0.1277, 0.6407], ["Mg", 0.5071, 0.6814, 0.5376], ["O", 0.9198, 0.3781, 0.8687], ["Hf", 0.0255, 0.7059, 0.7792], ["Mg", 0.8623, 0.8236, 0.8719], ["Mg", 0.5411, 0.9526, 0.7668], ["Mg", 0.9139, 0.4855, 0.64], ["Hf", 0.6645, 0.3821, 0.7749], ["O", 0.4166, 0.0574, 0.7864], ["O", 0.2158, 0.3112, 0.6265], ["O", 0.9313, 0.2459, 0.9475], ["Mg", 0.8018, 0.867, 0.7861], ["O", 0.7077, 0.4092, 0.5235], ["O", 0.5324, 0.0501, 0.716], ["Mg", 0.616, 0.1244, 0.9179], ["O", 0.3831, 0.9287, 0.4898], ["O", 0.8593, 0.7258, 0.7584], ["O", 0.4517, 0.6159, 0.8297], ["Mg", 0.0189, 0.008, 0.8458], ["O", 0.9081, 0.9728, 0.895], ["O", 0.1016, 0.767, 0.7296], ["O", 0.8716, 0.1352, 0.7248], ["Mg", 0.1803, 0.8094, 0.5844], ["O", 0.2865, 0.4763, 0.7817], ["Mg", 0.1798, 0.5394, 0.6174], ["O", 0.7085, 0.0021, 0.773], ["Mg", 0.3717, 0.7288, 0.7875], ["Mg", 0.7352, 0.363, 0.5846], ["O", 0.0436, 0.4529, 0.6008], ["Hf", 0.3979, 0.627, 0.8983], ["O", 0.4552, 0.3104, 0.5787], ["O", 0.1314, 0.9397, 0.8898], ["O", 0.0906, 0.9597, 0.5905], ["Hf", 0.1768, 0.5336, 0.8255], ["O", 0.5658, 0.5578, 0.5733], ["Hf", 0.2858, 0.2313, 0.6738], ["O", 0.4241, 0.8244, 0.6702], ["O", 0.5351, 0.5181, 0.9112], ["O", 0.11, 0.7725, 0.9583], ["O", 0.2498, 0.0797, 0.6504], ["O", 0.1527, 0.6498, 0.5695], ["O", 0.1974, 0.7049, 0.8076], ["O", 0.198, 0.8408, 0.6496], ["O", 0.7682, 0.7657, 0.5157], ["O", 0.3157, 0.4986, 0.5857], ["O", 0.647, 0.2466, 0.7271], ["O", 0.0202, 0.6154, 0.8464], ["Mg", 0.7347, 0.1446, 0.8092], ["O", 0.6649, 0.574, 0.7712], ["Mg", 0.1502, 0.6236, 0.9321], ["Mg", 0.0149, 0.0974, 0.7492], ["Mg", 0.8158, 0.1382, 0.6034], ["O", 0.4654, 0.2944, 0.8818], ["O", 0.2304, 0.3773, 0.7124], ["Hf", 0.968, 0.2739, 0.8226], ["Hf", 0.5655, 0.2068, 0.6155], ["O", 0.3047, 0.4911, 0.8664], ["O", 0.4896, 0.0332, 0.6129], ["O", 0.0903, 0.0807, 0.9697], ["O", 0.7208, 0.2204, 0.8797], ["Hf", 0.7179, 0.0837, 0.7091], ["O", 0.9608, 0.8683, 0.6594], ["Mg", 0.0267, 0.7262, 0.6763], ["Mg", 0.5498, 0.9428, 0.6652], ["O", 0.2494, 0.7193, 0.891], ["O", 0.0622, 0.5425, 0.767], ["O", 0.291, 0.5393, 0.943], ["Mg", 0.5807, 0.884, 0.8557], ["Hf", 0.8632, 0.1391, 0.9028], ["Hf", 0.6174, 0.6633, 0.8216], ["O", 0.8883, 0.1185, 0.8297], ["Mg", 0.3682, 0.489, 0.723], ["Mg", 0.9321, 0.4499, 0.5555], ["O", 0.75, 0.0644, 0.9437], ["O", 0.0989, 0.0988, 0.4907], ["O", 0.2885, 0.176, 0.7361], ["Hf", 0.1754, 0.0308, 0.5447], ["O", 0.421, 0.4443, 0.4914], ["Hf", 0.4451, 0.1567, 0.842], ["Mg", 0.7498, 0.5834, 0.5317], ["O", 0.2006, 0.2751, 0.9237], ["Hf", 0.7009, 0.874, 0.5556], ["O", 0.9526, 0.365, 0.4975], ["O", 0.3265, 0.118, 0.5436], ["Hf", 0.2584, 0.5421, 0.5304], ["Mg", 0.4979, 0.6686, 0.6854], ["Mg", 0.0473, 0.3371, 0.9138], ["Mg", 0.2687, 0.8411, 0.9342], ["Hf", 0.9062, 0.5439, 0.8864], ["Mg", 0.4638, 0.4618, 0.6128], ["Hf", 0.4459, 0.9869, 0.5503], ["O", 0.6069, 0.62, 0.4868], ["O", 0.8181, 0.3072, 0.7904], ["O", 0.7958, 0.9807, 0.5872], ["O", 0.1379, 0.848, 0.5198], ["O", 0.6758, 0.2056, 0.5719], ["O", 0.1257, 0.3656, 0.8261], ["O", 0.4604, 0.5094, 0.6711], ["Mg", 0.0214, 0.9249, 0.9388], ["Mg", 0.6827, 0.6149, 0.6169], ["Hf", 0.7778, 0.6053, 0.7203], ["O", 0.4099, 0.7468, 0.9506], ["O", 0.8427, 0.6975, 0.9126], ["Mg", 0.5387, 0.4085, 0.5361], ["O", 0.1193, 0.0453, 0.7973], ["Mg", 0.8085, 0.8801, 0.6382], ["O", 0.7278, 0.7687, 0.6025], ["O", 0.3771, 0.6559, 0.7299], ["O", 0.91, 0.8749, 0.981], ["Hf", 0.2165, 0.3158, 0.7725], ["O", 0.7664, 0.435, 0.7212], ["O", 0.1144, 0.1909, 0.5664], ["O", 0.1681, 0.6138, 0.6734], ["O", 0.5962, 0.2665, 0.9487], ["O", 0.5871, 0.0121, 0.5116], ["O", 0.1249, 0.0163, 0.7152], ["O", 0.5823, 0.2099, 0.7998], ["O", 0.6999, 0.1457, 0.651], ["O", 0.9892, 0.3658, 0.6764], ["O", 0.3061, 0.8622, 0.7513], ["Mg", 0.3358, 0.942, 0.6342], ["O", 0.9191, 0.6013, 0.6834], ["Hf", 0.0406, 0.2782, 0.6186], ["O", 0.9804, 0.84, 0.8235], ["O", 0.7542, 0.4793, 0.9313], ["O", 0.384, 0.3492, 0.9755], ["Hf", 0.1935, 0.1104, 0.9089], ["O", 0.8897, 0.2945, 0.5885], ["O", 0.6381, 0.6552, 0.9783], ["Hf", 0.262, 0.7593, 0.7013], ["O", 0.134, 0.5877, 0.4871], ["O", 0.7264, 0.8123, 0.8366], ["Hf", 0.2477, 0.017, 0.7605], ["O", 0.5259, 0.8121, 0.7997], ["O", 0.0446, 0.2606, 0.7632], ["O", 0.2943, 0.0024, 0.946], ["O", 0.7338, 0.58, 0.8586], ["Mg", 0.0794, 0.2599, 0.5117], ["Hf", 0.4817, 0.2013, 0.7465], ["O", 0.663, 0.6453, 0.6787], ["O", 0.6212, 0.3697, 0.6303], ["O", 0.5597, 0.7335, 0.8858], ["O", 0.2972, 0.1105, 0.8623], ["O", 0.5983, 0.4175, 0.8322], ["Hf", 0.6201, 0.3699, 0.8942], ["O", 0.5337, 0.8346, 0.5588]]}, "structure_after_r2scan": {"lattice_angstrom": [[11.782, 0.0, 0.0], [0.0, 11.782, 0.0], [0.0, 0.0, 32.003]], "sites_fractional": [["Ga", 0.0201, 0.0235, 0.4446], ["In", 0.2973, 0.3121, 0.4616], ["Ga", 0.9777, 0.505, 0.4696], ["In", 0.2519, 0.7842, 0.477], ["Ga", 0.4962, 0.9793, 0.4618], ["In", 0.7718, 0.3047, 0.4736], ["Ga", 0.5068, 0.5259, 0.4536], ["In", 0.7254, 0.7285, 0.456], ["As", 0.1151, 0.3789, 0.4166], ["As", 0.3964, 0.1378, 0.4211], ["As", 0.1221, 0.8689, 0.4136], ["As", 0.3732, 0.6474, 0.4159], ["As", 0.6231, 0.3803, 0.4157], ["As", 0.8715, 0.1446, 0.4179], ["As", 0.6083, 0.8706, 0.4115], ["As", 0.8846, 0.6248, 0.4143], ["Ga", 0.0061, 0.2549, 0.3691], ["In", 0.2582, 0.0091, 0.371], ["Ga", 0.0005, 0.75, 0.3676], ["In", 0.2512, 0.5044, 0.3702], ["Ga", 0.5049, 0.252, 0.3693], ["In", 0.7503, 0.0028, 0.3699], ["Ga", 0.4938, 0.7467, 0.3665], ["In", 0.7529, 0.5016, 0.3672], ["As", 0.1151, 0.125, 0.3221], ["As", 0.385, 0.375, 0.3221], ["As", 0.1151, 0.625, 0.3221], ["As", 0.385, 0.875, 0.3221], ["As", 0.6151, 0.125, 0.3221], ["As", 0.885, 0.375, 0.3221], ["As", 0.6151, 0.625, 0.3221], ["As", 0.885, 0.875, 0.3221], ["Ga", 0.0, 0.0, 0.2761], ["In", 0.25, 0.25, 0.2761], ["Ga", 0.0, 0.5, 0.2761], ["In", 0.25, 0.75, 0.2761], ["Ga", 0.5, 0.0, 0.2761], ["In", 0.75, 0.25, 0.2761], ["Ga", 0.5, 0.5, 0.2761], ["In", 0.75, 0.75, 0.2761], ["As", 0.1151, 0.375, 0.2301], ["As", 0.385, 0.125, 0.2301], ["As", 0.1151, 0.875, 0.2301], ["As", 0.385, 0.625, 0.2301], ["As", 0.6151, 0.375, 0.2301], ["As", 0.885, 0.125, 0.2301], ["As", 0.6151, 0.875, 0.2301], ["As", 0.885, 0.625, 0.2301], ["Ga", 0.0, 0.25, 0.1841], ["In", 0.25, 0.0, 0.1841], ["Ga", 0.0, 0.75, 0.1841], ["In", 0.25, 0.5, 0.1841], ["Ga", 0.5, 0.25, 0.1841], ["In", 0.75, 0.0, 0.1841], ["Ga", 0.5, 0.75, 0.1841], ["In", 0.75, 0.5, 0.1841], ["As", 0.1151, 0.125, 0.1381], ["As", 0.385, 0.375, 0.1381], ["As", 0.1151, 0.625, 0.1381], ["As", 0.385, 0.875, 0.1381], ["As", 0.6151, 0.125, 0.1381], ["As", 0.885, 0.375, 0.1381], ["As", 0.6151, 0.625, 0.1381], ["As", 0.885, 0.875, 0.1381], ["Ga", 0.0004, 0.9992, 0.0945], ["In", 0.248, 0.2516, 0.0894], ["Ga", 0.0032, 0.4911, 0.0891], ["In", 0.2546, 0.7456, 0.0935], ["Ga", 0.4995, 0.9988, 0.0899], ["In", 0.7504, 0.2497, 0.0918], ["Ga", 0.5029, 0.4981, 0.0936], ["In", 0.7479, 0.7488, 0.0883], ["As", 0.1006, 0.3554, 0.0379], ["As", 0.3943, 0.1317, 0.0433], ["As", 0.122, 0.8789, 0.0516], ["As", 0.3822, 0.6121, 0.0481], ["As", 0.6157, 0.3769, 0.0456], ["As", 0.8739, 0.1079, 0.0485], ["As", 0.5991, 0.8657, 0.0402], ["As", 0.8899, 0.618, 0.0419], ["Ga", 0.99, 0.187, 0.9936], ["In", 0.2307, 0.0244, 0.005], ["Ga", 0.9979, 0.7687, 0.0057], ["In", 0.2708, 0.4652, 0.0035], ["Ga", 0.4942, 0.2754, 0.9952], ["In", 0.761, 0.969, 0.9988], ["Ga", 0.4888, 0.7184, 0.9955], ["In", 0.7364, 0.5062, 0.9972], ["O", 0.3429, 0.2604, 0.7998], ["Hf", 0.6569, 0.6274, 0.9157], ["Mg", 0.0125, 0.6939, 0.5228], ["Mg", 0.2663, 0.2586, 0.5682], ["O", 0.5283, 0.0254, 0.8699], ["Mg", 0.0655, 0.4702, 0.7065], ["Mg", 0.1228, 0.7906, 0.8534], ["O", 0.7828, 0.499, 0.5929], ["O", 0.4275, 0.2332, 0.6755], ["Mg", 0.3993, 0.4214, 0.8208], ["O", 0.6819, 0.9086, 0.6808], ["O", 0.8866, 0.5733, 0.5154], ["Hf", 0.0514, 0.9742, 0.6521], ["Mg", 0.5558, 0.371, 0.6869], ["O", 0.0173, 0.1568, 0.8771], ["O", 0.333, 0.6581, 0.515], ["O", 0.4773, 0.374, 0.7459], ["Mg", 0.3112, 0.3607, 0.9163], ["O", 0.2847, 0.896, 0.5729], ["Mg", 0.8637, 0.2863, 0.7223], ["O", 0.2061, 0.3536, 0.5176], ["O", 0.0125, 0.4957, 0.9233], ["O", 0.9594, 0.1139, 0.6399], ["Mg", 0.4862, 0.6668, 0.5382], ["O", 0.8962, 0.3614, 0.8682], ["Hf", 0.0006, 0.6894, 0.779], ["Mg", 0.8406, 0.8102, 0.8701], ["Mg", 0.5109, 0.934, 0.7652], ["Mg", 0.8899, 0.4672, 0.6395], ["Hf", 0.6387, 0.3663, 0.7737], ["O", 0.3927, 0.0425, 0.7858], ["O", 0.1937, 0.2995, 0.6257], ["O", 0.9143, 0.2328, 0.9465], ["Mg", 0.7712, 0.8491, 0.7833], ["O", 0.6879, 0.3863, 0.5225], ["O", 0.5064, 0.0326, 0.7146], ["Mg", 0.5954, 0.1118, 0.9171], ["O", 0.3692, 0.916, 0.4884], ["O", 0.835, 0.7099, 0.7568], ["O", 0.4271, 0.5997, 0.8294], ["Mg", 0.9955, 0.9944, 0.8453], ["O", 0.8851, 0.9604, 0.8944], ["O", 0.0766, 0.7521, 0.7293], ["O", 0.8455, 0.1156, 0.7248], ["Mg", 0.1549, 0.798, 0.584], ["O", 0.2623, 0.4603, 0.781], ["Mg", 0.1559, 0.5254, 0.6179], ["O", 0.6788, 0.9851, 0.7723], ["Mg", 0.3467, 0.7114, 0.7866], ["Mg", 0.7137, 0.3439, 0.5845], ["O", 0.021, 0.4386, 0.5998], ["Hf", 0.3767, 0.6143, 0.8975], ["O", 0.43, 0.2954, 0.5785], ["O", 0.1095, 0.9282, 0.8892], ["O", 0.0696, 0.9492, 0.5896], ["Hf", 0.1526, 0.5176, 0.8247], ["O", 0.5493, 0.5385, 0.5709], ["Hf", 0.2622, 0.2171, 0.6729], ["O", 0.3995, 0.8077, 0.6688], ["O", 0.5133, 0.5048, 0.9109], ["O", 0.0927, 0.7613, 0.9582], ["O", 0.224, 0.0663, 0.6492], ["O", 0.1221, 0.6396, 0.5694], ["O", 0.1745, 0.689, 0.8071], ["O", 0.1737, 0.8273, 0.649], ["O", 0.7858, 0.8113, 0.5069], ["O", 0.2945, 0.4958, 0.5861], ["O", 0.6232, 0.2276, 0.7263], ["O", 0.9933, 0.5946, 0.8436], ["Mg", 0.7089, 0.1279, 0.8087], ["O", 0.641, 0.559, 0.7698], ["Mg", 0.129, 0.6117, 0.9316], ["Mg", 0.9892, 0.0791, 0.7493], ["Mg", 0.7921, 0.1234, 0.6042], ["O", 0.4438, 0.2805, 0.881], ["O", 0.2069, 0.3613, 0.7117], ["Hf", 0.9431, 0.2603, 0.8208], ["Hf", 0.541, 0.1906, 0.6154], ["O", 0.2798, 0.4771, 0.8665], ["O", 0.4653, 0.0178, 0.6129], ["O", 0.0756, 0.069, 0.9696], ["O", 0.6987, 0.2074, 0.8785], ["Hf", 0.6919, 0.0648, 0.7082], ["O", 0.9355, 0.8514, 0.6571], ["Mg", 0.0004, 0.7105, 0.6763], ["Mg", 0.5239, 0.926, 0.664], ["O", 0.2298, 0.7095, 0.8905], ["O", 0.0383, 0.5271, 0.7654], ["O", 0.2709, 0.5292, 0.9428], ["Mg", 0.5581, 0.8685, 0.8537], ["Hf", 0.8423, 0.1283, 0.9018], ["Hf", 0.593, 0.6445, 0.8209], ["O", 0.8648, 0.1047, 0.8282], ["Mg", 0.3451, 0.4728, 0.7222], ["Mg", 0.9101, 0.4391, 0.5545], ["O", 0.7312, 0.0562, 0.9439], ["O", 0.0866, 0.0907, 0.4889], ["O", 0.2656, 0.1603, 0.7349], ["Hf", 0.1556, 0.0173, 0.5434], ["O", 0.4192, 0.4287, 0.4883], ["Hf", 0.4229, 0.1422, 0.8412], ["Mg", 0.7165, 0.5537, 0.5339], ["O", 0.1803, 0.2612, 0.9234], ["Hf", 0.6863, 0.8703, 0.5506], ["O", 0.938, 0.3584, 0.4964], ["O", 0.3068, 0.1016, 0.5433], ["Hf", 0.2286, 0.5364, 0.5319], ["Mg", 0.4737, 0.6535, 0.6842], ["Mg", 0.0283, 0.3241, 0.9116], ["Mg", 0.2504, 0.8281, 0.935], ["Hf", 0.8833, 0.528, 0.8855], ["Mg", 0.4415, 0.4473, 0.6118], ["Hf", 0.4265, 0.9687, 0.5504], ["O", 0.6039, 0.618, 0.489], ["O", 0.795, 0.2952, 0.7883], ["O", 0.7696, 0.9676, 0.5883], ["O", 0.1179, 0.8395, 0.5183], ["O", 0.6512, 0.1892, 0.5716], ["O", 0.1011, 0.3505, 0.8252], ["O", 0.4395, 0.4943, 0.6703], ["Mg", 0.0012, 0.9122, 0.9377], ["Mg", 0.6632, 0.6016, 0.6153], ["Hf", 0.7522, 0.59, 0.7185], ["O", 0.3925, 0.7354, 0.9506], ["O", 0.8214, 0.6847, 0.9107], ["Mg", 0.5189, 0.3821, 0.5354], ["O", 0.0972, 0.026, 0.7969], ["Mg", 0.7816, 0.8565, 0.6355], ["O", 0.7154, 0.746, 0.5928], ["O", 0.3524, 0.6401, 0.7289], ["O", 0.8963, 0.8681, 0.9823], ["Hf", 0.193, 0.2997, 0.7717], ["O", 0.7358, 0.4194, 0.718], ["O", 0.0953, 0.1812, 0.5645], ["O", 0.1437, 0.5988, 0.6733], ["O", 0.5767, 0.2561, 0.9474], ["O", 0.5723, 0.9972, 0.5127], ["O", 0.0997, 0.0014, 0.7143], ["O", 0.5585, 0.1971, 0.7989], ["O", 0.6753, 0.1308, 0.6509], ["O", 0.9651, 0.3487, 0.6756], ["O", 0.2834, 0.8477, 0.7501], ["Mg", 0.3101, 0.928, 0.6334], ["O", 0.8932, 0.5846, 0.6821], ["Hf", 0.0189, 0.2626, 0.6169], ["O", 0.9617, 0.8233, 0.8238], ["O", 0.7358, 0.469, 0.9315], ["O", 0.3682, 0.3423, 0.9759], ["Hf", 0.1721, 0.0968, 0.9077], ["O", 0.868, 0.278, 0.5871], ["O", 0.6233, 0.6459, 0.9778], ["Hf", 0.2364, 0.7432, 0.7005], ["O", 0.1056, 0.5831, 0.488], ["O", 0.7036, 0.7936, 0.835], ["Hf", 0.2233, 0.0016, 0.7593], ["O", 0.5014, 0.794, 0.7985], ["O", 0.022, 0.2417, 0.7623], ["O", 0.2777, 0.9904, 0.9447], ["O", 0.7096, 0.5613, 0.8584], ["Mg", 0.066, 0.2523, 0.5095], ["Hf", 0.4576, 0.1846, 0.7454], ["O", 0.641, 0.6368, 0.6765], ["O", 0.5979, 0.3533, 0.6294], ["O", 0.5373, 0.7194, 0.8849], ["O", 0.2761, 0.0944, 0.8615], ["O", 0.5721, 0.4056, 0.8307], ["Hf", 0.5981, 0.3579, 0.8928], ["O", 0.5173, 0.8195, 0.5573]]}, "definitions": "The barrier for holes is the channel's valence edge less the insulator's, and that for electrons is the insulator's conduction edge less the channel's. By our own rule, the glass's valence edge passes over one filled level for every 20 anions, which in oxides usually puts it 0.2 to 0.7 eV under the highest, and with nitrogen can put it further. Its conduction edge passes over up to as many empty levels that are spread over fewer than ten atoms.", "run_times": ["r²SCAN and HSE06 on the channel's crystal in our DFT code (8 atoms): 279 s on 16 vCPUs (AMD EPYC).", "melt, quench and vibrations of the glass with PET-MAD, 6 runs (113 atoms): 3,678 to 3,972 s each on 4 vCPUs (AMD EPYC).", "r²SCAN relaxation of the glass in our DFT code, 6 runs (113 atoms): 161 to 482 s each on 16 vCPUs (AMD EPYC, Intel Xeon).", "levels of the glass in our DFT code, once with HSE06 and twice with dielectric-dependent PBE0, 6 runs (113 atoms): 420 to 601 s each on 16 vCPUs (AMD EPYC).", "melt and quench of the insulator on the channel with PET-MAD, 10 runs (256 atoms): 572 to 1,459 s each on 16 vCPUs (AMD EPYC, Intel Xeon).", "r²SCAN relaxation of the stack in our DFT code, 10 runs (256 atoms): 349 to 1,620 s each on 16 vCPUs (AMD EPYC)."]}